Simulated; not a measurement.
{"formula": "Ba3CaZn8", "space_group": "P3m1", "property": "Bader charges", "method": {"name": "r²SCAN, with Bader's analysis of the density", "program": "our DFT code", "known_error": "In our tests on over 100 crystals, our DFT code's and VASP's mean charges of an element differed by 0.01 e in the median, and by about 0.3 e at most, in perchlorates, where our DFT code's match a calculation with all the electrons."}, "notes": ["Sites are numbered by element in the order of the structure's list, and are given only where an element's atoms differ by 0.05 e or more.", "A Bader charge is not an oxidation state: in a salt it's usually smaller, and in an alloy it also counts how the atoms share the space.", "Our own script averages the atoms' charges, and gives any maximum of the density on a bond between two like atoms of a non-metal or metalloid to those atoms.", "Electrons between the atoms, as in an electride, count as an atom's unless the density has a maximum there."], "values": {"mean_charges_e": {"Ba": 1.02, "Ca": 1.3, "Zn": -0.54}, "charges_of_unlike_sites_e": {"Zn1": -0.51, "Zn2": -0.51, "Zn3": -0.56, "Zn4": -0.55}, "mean_basin_volumes_Å3": {"Ba": 27.4, "Ca": 16.6, "Zn": 23.2}}, "structure": {"cell": {"a": 6.075, "c": 8.898}, "sites": [["Ba", "1a", 0, 0, 0], ["Ba", "1a", 0, 0, 0.4046], ["Ba", "1b", "1/3", "2/3", 0.5033], ["Ca", "1b", "1/3", "2/3", 0.9125], ["Zn", "1c", "2/3", "1/3", 0.4469], ["Zn", "1c", "2/3", "1/3", 0.9501], ["Zn", "3d", 0.5205, 0.4795, 0.1961], ["Zn", "3d", 0.8111, 0.1889, 0.7042]], "relaxed_in": "r²SCAN", "starting_structure": "a calculated one from the Alexandria database"}, "ground_state": {"method": "r²SCAN", "program": "our DFT code", "energy_above_hull_meV_per_atom": 73, "magnetic_order": "none"}, "run_times": {"this_property": ["Our DFT code, r²SCAN single point with Bader charges (12 atoms, 384 k-points): 83 s on 4 vCPUs (Intel Xeon)."]}}